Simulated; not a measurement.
{"formula": "FrMn2P6O18", "space_group": "C2/m", "property": "altermagnetism and spin splitting", "method": {"name": "r²SCAN+U (U = 1.7 eV on Mn)", "program": "dft", "known_error": "Its classing of a given order agreed with a second analysis for all 137 antiferromagnets in our tests, so it is as sure as the calculated order and structure."}, "notes": ["These values belong to the calculated collinear order, which may well not be the real one, and another order would have others.", "In the calculated order, spins are opposed in all of the Mn–Mn pairs at 5.20 Å and in none at 6.41 Å. The real crystal's pattern can be another.", "The values leave out spin–orbit coupling.", "The remaining notes are on the crystal's structure and ground state.", "Nearly all the compounds of Fr from which the hull is built are copies of like elements' compounds, so a missing competing phase is likelier than usual.", "r²SCAN+U can choose the wrong magnetic order, or give one to a crystal that really has none."], "caution": "The crystal's structure or ground state is in some doubt; see the notes after the results.", "values": {"is_altermagnet": false, "largest_spin_moment_within_a_sphere_μB": 3.85, "best_other_order_less_best_altermagnet_meV_per_magnetic_atom": -67}, "structure": {"cell": {"a": 12.827, "b": 12.914, "c": 5.195, "beta": 112.12}, "sites": [["Fr", "2a", 0, 0, 0], ["Mn", "4f", 0.25, 0.25, 0.5], ["P", "4h", 0, 0.2566, 0.5], ["P", "8j", 0.1667, 0.3836, 0.9401], ["O", "4i", 0.3688, 0, 0.146], ["O", "8j", 0.0487, 0.3311, 0.7599], ["O", "8j", 0.0929, 0.1957, 0.4644], ["O", "8j", 0.1845, 0.3695, 0.2389], ["O", "8j", 0.2431, 0.1489, 0.1578]], "relaxed_in": "r²SCAN+U (U = 1.7 eV on Mn)", "starting_structure": "a guess, made by putting other elements into another crystal's structure, with its cell estimated from like compounds, by learned potentials and a fit to DFT's volumes"}, "ground_state": {"method": "r²SCAN+U", "program": "dft", "energy_above_hull_meV_per_atom": 2, "magnetic_order": "antiferromagnetic", "kind_of_order_is_decided_in_this_method": false}, "notes_on_the_results": {"notes": ["It isn't an altermagnet, since a translation takes one spin's atoms to the other's, which makes the two spins' bands the same at every k-point. Of the orders that were searched, the best altermagnet lies 67 meV per Mn higher. That compares the best order of each sort on the structure and k-points of the search's rougher runs, and so leaves out what each gains by relaxing.", "The remaining notes are on the crystal's structure and ground state.", "The magnetic order is undecided, since the lowest states are too close to rank with confidence.", "The ground state's Fermi level lies about 0.2 eV above a gap of about 0.6 eV, with 2 electrons between them for every 54 atoms, and about 0.2 eV below a gap of about 3.7 eV, with 2 holes between them for every 54 atoms. A functional without exact exchange, or a high symmetry, can spread out a carrier that the real crystal traps.", "The crystal comes out as a metal with its U, which suits insulators: a U favours moments, and an order of charges or orbitals that would open a gap can be missed."]}}